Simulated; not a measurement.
{"formula": "La3AcH8", "space_group": "Pm-3m", "property": "Bader charges", "method": {"name": "r²SCAN, with Bader's analysis of the density", "program": "our DFT code", "known_error": "In our tests on over 100 crystals, our DFT code's and VASP's mean charges of an element differed by 0.01 e in the median, and by about 0.3 e at most, in perchlorates, where our DFT code's match a calculation with all the electrons."}, "notes": ["A Bader charge is not an oxidation state: in a salt it's usually smaller, and in an alloy it also counts how the atoms share the space.", "Our own script averages the atoms' charges, and gives any maximum of the density on a bond between two like atoms of a non-metal or metalloid to those atoms.", "Electrons between the atoms, as in an electride, count as an atom's unless the density has a maximum there.", "The values leave out spin–orbit coupling."], "values": {"mean_charges_e": {"La": 1.57, "Ac": 1.68, "H": -0.8}, "mean_basin_volumes_Å3": {"La": 24.6, "Ac": 27.9, "H": 10.8}}, "structure": {"cell": {"a": 5.728}, "sites": [["La", "3c", 0, 0.5, 0.5], ["Ac", "1a", 0, 0, 0], ["H", "8g", 0.2565, 0.2565, 0.2565]], "relaxed_in": "r²SCAN", "starting_structure": "a calculated one from the Alexandria database"}, "ground_state": {"method": "r²SCAN", "program": "our DFT code", "energy_above_hull_meV_per_atom": 3, "magnetic_order": "none"}, "run_times": {"this_property": ["Our DFT code, r²SCAN single point with Bader charges (12 atoms, 500 k-points): 7 s on 4 vCPUs (AMD EPYC)."]}}